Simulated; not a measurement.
{"formula": "AgTe", "space_group": "Pnma", "property": "refractive index and optical absorption", "method": {"name": "r²SCAN+rVV10 by independent particles, moved to HSE06's gap, without excitons, local fields, phonons or spin–orbit coupling", "program": "dft", "known_error": "In our tests on 54 crystals with direct gaps over 1.2 eV, it missed the refractive index measured below the gap by 3% on average, while Abbe numbers were about a quarter too high, and absorption near the edge was often only half the measured."}, "notes": ["Local fields, which are strong in a molecule or a molecular ion, would lower the index most along its bonds, and can halve the birefringence. If p, d or f levels of Te form a band edge, spin–orbit coupling mixes them, which can brighten a weak or forbidden transition, though not one that parity forbids, and can shrink the spread between polarisations.", "The onsets share the error of HSE06's gap. In our tests on 80 compounds of Cu or Ag, HSE06 missed the measured gap by 0.35 eV on average, and was usually too narrow.", "The remaining notes are on the crystal's structure and ground state.", "r²SCAN+rVV10 puts Cu's and Ag's filled d levels too high, so such a compound's gap is typically 0.6 to 1.1 eV too narrow, and can close."], "caution": "Some of these results are doubtful; see the notes after them.", "values": {"refractive_index_at_long_wavelengths": 4.27, "electronic_permittivity": 18.2, "refractive_index_at_589_nm": 4.14, "refractive_index_at_589_nm_by_polarisation": {"along a": 4.17, "along b": 4.44, "along c": 4.1}, "birefringence_at_long_wavelengths": 1.262, "birefringence_at_589_nm": 0.332, "abbe_number": null, "onset_of_direct_absorption_at_1_per_μm_eV": 0.95, "onset_above_band_gap_eV": 0.11, "onset_of_direct_absorption_at_10_per_μm_eV": 1.34, "direct_absorption_at_589_nm_per_μm": 67, "efficiency_of_an_ideal_solar_cell_0.5_μm_thick_by_direct_absorption_percent": 25.3}, "structure": {"cell": {"a": 19.889, "b": 8.942, "c": 4.656}, "sites": [["Ag", "4c", 0.0579, 0.25, 0.2106], ["Ag", "4c", 0.3457, 0.25, 0.2152], ["Ag", "8d", 0.0688, 0.0039, 0.6088], ["Te", "4c", 0.2402, 0.25, 0.8106], ["Te", "4c", 0.4747, 0.25, 0.7989], ["Te", "8d", 0.1586, 0.0227, 0.069]], "relaxed_in": "r²SCAN+rVV10", "starting_structure": "a measured one from the Crystallography Open Database"}, "ground_state": {"method": "r²SCAN+rVV10", "program": "dft", "energy_above_hull_meV_per_atom": 8, "magnetic_order": "none"}, "notes_on_the_results": {"notes": ["Every transition is moved up by 0.29 eV, which makes the least direct gap 0.86 eV, as in HSE06. The band gap in HSE06 is 0.84 eV, and without phonons nothing is absorbed between the two.", "The transition across r²SCAN+rVV10's least direct gap, at Γ, is weak: its Kane energy 2|p|²/m is 0.62 eV, as a mean over polarisations (1.8 along a, 0.00 along b and 0.00 along c). The first transition at that point whose mean Kane energy is 1 eV or more lies 0.19 eV higher.", "Some polarisation reaches 1 per μm at 0.88 eV, and at 1.20 eV all of them do, a spread of 0.33 eV. By axis, it is first reached at 0.88 eV along a, 1.04 eV along b and 1.20 eV along c.", "Up to 8 eV, the mean ε₂, smoothed by 0.1 eV, has a peak of 29 at 1.9 eV.", "Light of 589 nm lies above the direct gap, so the index there is the real part of a complex one, which we haven't tested and which can change fast with the wavelength. The mean index doesn't rise from 656 nm to 486, where it is 4.82 and 3.02, so it has no Abbe number.", "Sunlight (AM1.5G) offers 52.6 mA/cm² above the band gap of 0.84 eV, of which a film 500 nm thick on a mirror, with no reflection at its front, absorbs 50.0. With only the radiative loss of a perfect absorber with that gap, a film's efficiency would be 25.3%.", "Spin–orbit coupling, which is left out, narrows the least direct gap by 0.12 eV, and may move the onsets by as much.", "The remaining notes are on the crystal's structure and ground state.", "Learned potentials relaxed some other structures of this formula and put them higher, and DFT didn't calculate them, so one may still be lower."]}, "run_times": {"this_property": ["HSE06 single point with band energies (32 atoms, 15 k-points, bands at 9 k-points): 2.1 min on 32 vCPUs (AMD EPYC).", "HSE06 single point (32 atoms, 15 k-points): 6.9 min on 32 vCPUs (Intel Xeon).", "r²SCAN+rVV10 single point with independent-particle optics, 2 runs (32 atoms, 40 k-points): 1.8 min (1 k-point for the optics, 48 empty bands) and 33 min (149 empty bands, k·p interpolation between the k-points) on 16 vCPUs.", "Together these used 14 vCPU-hours."]}}